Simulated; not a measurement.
{"formula": "K5FeO4", "space_group": "Pbca", "property": "Bader charges", "method": {"name": "r²SCAN+U (U = 2.5 eV on Fe), with Bader's analysis of the density", "program": "our DFT code", "known_error": "In our tests on over 100 crystals, our DFT code's and VASP's mean charges of an element differed by 0.01 e in the median, and by about 0.3 e at most, in perchlorates, where our DFT code's match a calculation with all the electrons."}, "notes": ["A Bader charge is not an oxidation state: in a salt it's usually smaller, and in an alloy it also counts how the atoms share the space.", "Our own script averages the atoms' charges, and gives any maximum of the density on a bond between two like atoms of a non-metal or metalloid to those atoms.", "The remaining notes are on the crystal's structure and ground state.", "In our tests on oxides, the gap in r²SCAN with a U missed measured ones by 0.5 eV on average, and was about as often too wide as too narrow.", "r²SCAN+U can choose the wrong magnetic order, or give one to a crystal that really has none."], "caution": "The crystal's structure or ground state is in some doubt; see the notes after the results.", "values": {"mean_charges_e": {"K": 0.8, "Fe": 1.65, "O": -1.41}, "mean_basin_volumes_Å3": {"K": 20.5, "Fe": 9.8, "O": 19.5}}, "structure": {"cell": {"a": 6.683, "b": 20.321, "c": 11.23}, "sites": [["K", "8c", 0.0758, 0.1332, 0.2033], ["K", "8c", 0.0764, 0.0016, 0.648], ["K", "8c", 0.0844, 0.0661, 0.9347], ["K", "8c", 0.1086, 0.6751, 0.8305], ["K", "8c", 0.1155, 0.7469, 0.0898], ["Fe", "8c", 0.1791, 0.1245, 0.4648], ["O", "8c", 0.1046, 0.6172, 0.0459], ["O", "8c", 0.2039, 0.5513, 0.3847], ["O", "8c", 0.239, 0.7038, 0.3848], ["O", "8c", 0.2464, 0.6275, 0.6294]], "relaxed_in": "r²SCAN+U (U = 2.5 eV on Fe)", "starting_structure": "a calculated one from the Materials Project"}, "ground_state": {"method": "r²SCAN+U", "program": "our DFT code", "energy_above_hull_meV_per_atom": 0, "magnetic_order": "antiferromagnetic", "kind_of_order_is_decided_in_this_method": false}, "notes_on_the_results": {"notes": ["The remaining notes are on the crystal's structure and ground state.", "The magnetic order is undecided, since the lowest states are too close to rank with confidence."]}, "run_times": {"this_property": ["Our DFT code, r²SCAN+U single point with Bader charges (80 atoms, 30 k-points, spin-polarised): 9.6 min on 16 vCPUs (Intel Xeon)."]}}